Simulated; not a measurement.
{"formula": "CsRb2LiO2", "space_group": "Pnnm", "property": "effective masses", "method": {"name": "r²SCAN+rVV10 without spin–orbit coupling or phonons, as the bare bands' conductivity masses, averaged over each edge's carriers at 300 K", "program": "The DFT code and BoltzTraP2 26.3.1", "known_error": "We have no test on bands as narrow as its holes', whose masses depend strongly on the functional, and whose real carriers often hop as small polarons, while in our tests the electrons' masses of 12 semiconductors were 8% off HSE06's."}, "notes": ["A carrier's mass is the harmonic mean over directions.", "The distance to the next band is the least at one k-point, among the states within 0.1 eV of the edge.", "Coordinates of k are in the reciprocal axes of the conventional cell.", "The remaining notes are on the crystal's structure and ground state.", "The gap in r²SCAN+rVV10 is typically 20 to 30% too narrow, by our tests."], "structure": {"cell": {"a": 4.971, "b": 12.259, "c": 4.587}, "sites": [["Cs", "2a", 0, 0, 0], ["Rb", "4g", 0.3559, 0.257, 0], ["Li", "2c", 0, 0.5, 0], ["O", "4g", 0.1606, 0.6277, 0]], "relaxed_in": "r²SCAN+rVV10", "starting_structure": "a calculated one from the Alexandria database"}, "values": {"electron_mass_mₑ": 0.4, "electron_masses_by_direction_mₑ": {"along a": 0.39, "along c": 0.4, "along b": 0.42}, "electron_density_of_states_mass_mₑ": 0.39, "effective_density_of_conduction_states_at_300_K_per_cm3": 6.2e+18, "conduction_bottom_at": "Γ", "distance_to_the_next_conduction_band_eV": 1.01, "hole_mass_mₑ": 5.1, "hole_masses_by_direction_mₑ": {"along b": 3.4, "along c": 5.7, "along a": 8.5}, "hole_density_of_states_mass_mₑ": 10, "effective_density_of_valence_states_at_300_K_per_cm3": 8.1e+20, "valence_top_at": "near k = (0.18, 0, 0.27)", "distance_to_the_next_valence_band_eV": 0.0}, "ground_state": {"method": "r²SCAN+rVV10", "program": "dft", "energy_above_hull_meV_per_atom": 52, "magnetic_order": "none"}, "run_times": {"this_property": ["r²SCAN+rVV10 single point with band energies, 5 runs (12 atoms, 32 k-points): from 6 s (bands at 48 k-points) to 17 s (bands at 320 k-points) on 16 vCPUs (Intel Xeon), summing to 63 s.", "r²SCAN+rVV10 single point with band energies, 2 runs (12 atoms, 32 k-points): 8 s (bands at 29 k-points) and 12 s (bands at 1 k-point) on 4 vCPUs.", "BoltzTraP2, band interpolation and Boltzmann transport (12 atoms, 9 bands, 566 irreducible k-points): 18 s on 4 vCPUs (AMD EPYC).", "Together these used 19 vCPU-minutes."]}}